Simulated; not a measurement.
{"formula": "NaZn4P3", "space_group": "R-3m", "property": "effective masses", "method": {"name": "r²SCAN without spin–orbit coupling or phonons, as the bare bands' conductivity masses, averaged over each edge's carriers at 300 K", "program": "The DFT code and BoltzTraP2 26.3.1"}, "notes": ["A carrier's mass is the harmonic mean over directions.", "The distance to the next band is the least at one k-point, among the states within 0.1 eV of the edge.", "Spin–orbit coupling splits a degenerate valence top, and can make the holes' density-of-states mass lighter.", "Coordinates of k are in the reciprocal axes of the conventional cell."], "caution": "Some of these results are doubtful; see the notes after them.", "structure": {"cell": {"a": 3.993, "c": 32.055}, "sites": [["Na", "3a", 0, 0, 0], ["Zn", "6c", 0, 0, 0.1986], ["Zn", "6c", 0, 0, 0.4062], ["P", "3b", 0, 0, 0.5], ["P", "6c", 0, 0, 0.2722]], "relaxed_in": "r²SCAN", "starting_structure": "a calculated one, made by putting other elements into a structure from the Materials Project or the Crystallography Open Database and relaxing it with the learned potential PET-OMat"}, "values": {"electron_mass_mₑ": 0.3, "electron_masses_by_direction_mₑ": {"in the ab plane": 0.26, "along c": 0.45}, "electron_density_of_states_mass_mₑ": 1.6, "effective_density_of_conduction_states_at_300_K_per_cm3": 5e+19, "conduction_bottom_at": "near k = (0.41, 0, 0.95)", "distance_to_the_next_conduction_band_eV": 0.93, "hole_mass_mₑ": 0.54, "hole_masses_by_direction_mₑ": {"in the ab plane": 0.39, "along c": 2.4}, "hole_density_of_states_mass_mₑ": 1.1, "effective_density_of_valence_states_at_300_K_per_cm3": 2.9e+19, "valence_top_at": "Γ", "distance_to_the_next_valence_band_eV": 0.0}, "ground_state": {"method": "r²SCAN", "program": "dft", "energy_above_hull_meV_per_atom": 0, "magnetic_order": "none"}, "notes_on_the_results": {"notes": ["Two bands meet at the valence top, to within 5 meV.", "The gap of these bands, 0.69 eV, is well under HSE06's with spin–orbit coupling, 1.16, so a light band's mass is probably too light.", "The remaining notes are on the crystal's structure and ground state.", "Learned potentials relaxed some other structures of this formula and put them higher, and DFT didn't calculate them, so one may still be lower.", "At its size, the gap in r²SCAN is typically 20 to 40% too narrow, by our tests, and can be under half the real one."], "on_the_method": {"known_error": "These bands' gap is far from HSE06's, which our tests don't cover, and a light band's mass can then be off by a factor of two or more."}}, "run_times": {"this_property": ["r²SCAN single point with band energies, 2 runs (8 atoms, 169 k-points): 7 s (bands at 1 k-point) and 8 s (bands at 49 k-points) on 4 vCPUs (Intel Xeon).", "r²SCAN single point with band energies, 5 runs (8 atoms, 169 k-points): from 5 s (bands at 188 k-points) to 13 s (bands at 320 k-points) on 16 vCPUs, summing to 49 s.", "BoltzTraP2, band interpolation and Boltzmann transport (8 atoms, 6 bands, 699 irreducible k-points): 29 s on 4 vCPUs (Intel Xeon).", "Together these used 16 vCPU-minutes."]}}